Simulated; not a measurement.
{"formula": "LiBaTiF6", "space_group": "C2/c", "property": "relaxed structure and formation energy", "method": {"name": "r²SCAN+U (U = 1.4 eV on Ti)", "program": "dft", "known_error": "On oxides and halides with a U in our tests, it missed measured formation enthalpies by 0.03 eV per atom and volumes by 1% on average. Its competing phases and elements may have used any of our builds. Put on one zero, their energies agreed within 0.13 meV per atom in nine of ten, but about one magnetic run in fifty ended in another state."}, "notes": ["A learned potential took the relaxation's first steps, and DFT finished it. No distortion of lower symmetry was looked for, except any that an order of spins or orbitals brings, so the crystal may be unstable against one.", "The hull is built from a list of measured and predicted phases of these elements, in the same method. Most of those were relaxed by a learned potential and then loosely by DFT, which in a few left the potential's cell as it was.", "The energies of the metals with a U, and of O₂, F₂ and Cl₂, each have a shift that is fitted to measured formation enthalpies.", "In our tests on fluorides of Cr and Co, the method favoured the metal's higher valence by about 0.2 eV per metal atom, which bears on the energy above the hull.", "A label such as F1 counts that element's sites, in the structure's order.", "The formation energy is relative to bcc Li, bcc Ba, Ti's fitted energy and F₂'s fitted energy.", "Our list of phases has no other structure of this formula, so none was compared.", "In our tests on five chlorides and bromides, the gap in r²SCAN with a U was up to 1.5 eV too narrow. We have tested no fluoride, whose gap may be several eV too narrow.", "r²SCAN+U can choose the wrong magnetic order, or give one to a crystal that really has none.", "A U can give moments to a compound with one d electron that really has none, as it does the metal SrVO₃, and VO₂, whose ions really pair.", "With a U, an order of the d orbitals can distort a crystal far more than it really does."], "caution": "Some of these results are doubtful; see the notes after them.", "structure": {"cell": {"a": 5.296, "b": 9.241, "c": 11.124, "beta": 90.08}, "sites": [["Li", "4e", 0, 0.3291, 0.25], ["Ba", "4a", 0, 0, 0], ["Ti", "4e", 0, 0.6645, 0.25], ["F", "8f", 0.1188, 0.4978, 0.8496], ["F", "8f", 0.1771, 0.1905, 0.8489], ["F", "8f", 0.1907, 0.1879, 0.3515]], "relaxed_in": "r²SCAN+U (U = 1.4 eV on Ti)", "before_relaxation": {"source": "a calculated one from the Alexandria database", "space_group": "P-31c", "cell": {"a": 5.412, "c": 11.178}, "sites": [["Li", "2c", "1/3", "2/3", 0.25], ["Ba", "2b", 0, 0, 0], ["Ti", "2d", "2/3", "1/3", 0.25], ["F", "12i", 0.0109, 0.3829, 0.6497]]}}, "values": {"formation_energy_eV_per_atom": -3.753, "energy_above_hull_meV_per_atom": 21, "band_gap_eV": 2.05, "gap_is_direct": false, "least_direct_gap_eV": 2.07, "density_g_per_cm3": 3.73, "volume_Å3_per_atom": 15.12, "magnetic_order": "ferromagnetic", "kind_of_order_is_decided_in_this_method": false, "net_moment_μB_per_formula_unit": 1.0, "dimensions_of_bonding": 3, "is_polar": false, "nearest_neighbours_Å": {"Ti–F": 1.97, "Li–F": 2.0, "Ba–F": 2.6}, "neighbours": {"Li": "6 F (2 at 2.00 and 4 at 2.04 Å) [LiF₆ octahedron, angles 77 to 98°]", "Ba": "6 F (2 at 2.60, 2 at 2.61 and 2 at 2.62 Å) [BaF₆ octahedron, angles 83 to 97°]", "Ti": "6 F (4 at 1.97 and 2 at 2.00 Å) [TiF₆ octahedron, angles 81 to 98°]", "F1": "1 Ti at 1.97 Å, 1 Li at 2.04 Å and 1 Ba at 2.62 Å", "F2": "1 Ti at 1.97 Å, 1 Li at 2.04 Å and 1 Ba at 2.61 Å", "F3": "1 Li at 2.00 Å, 1 Ti at 2.00 Å and 1 Ba at 2.60 Å"}, "shortest_distances_of_other_pairs_Å": {"Li–Ti": 3.05}, "lowest_mixture_of_other_formulas": [{"formula": "BaTiF5", "space_group": "P2_12_12_1", "share_of_atoms": 0.778, "formation_energy_eV_per_atom": -3.943, "structure_is_from": "our own calculations"}, {"formula": "LiF", "space_group": "Fm-3m", "share_of_atoms": 0.222, "formation_energy_eV_per_atom": -3.182, "structure_is_from": "the Materials Project"}], "energy_above_that_mixture_meV_per_atom": 21}, "notes_on_the_results": {"notes": ["The lowest orders that were compared lie within 1 meV per magnetic atom of each other, so in this method the crystal would order only below about 10 K, if at all, unless other pairs of spins couple more strongly.", "The crystal's relaxation began in space group P-31c with 18 atoms in the primitive cell, and didn't keep that symmetry.", "Through its 6 F, Li shares edges with 3 Ti, and corners with 6 Ba. Through its 6 F, Ba shares corners with 6 Li and 6 Ti. Through its 6 F, Ti shares edges with 3 Li, and corners with 6 Ba.", "The magnetic order is undecided, since the lowest states are too close to rank with confidence.", "Occupations of the d shells' natural orbitals, out of 1 for each spin, with U = 1.4 eV on Ti: Ti, majority 0.99, 0.19, 0.17, 0.10 × 2 and minority 0.17 × 2, 0.09 × 2, 0.07.", "The electrons with a U may settle in several states, and this is the lowest that a search found in this cell. The orbitals with a U have less symmetry than the starting structure, and the atoms were free to follow.", "The band gap is indirect, from the zone-boundary point k = (0, 1, 0) to a point near k = (0.53, 0.08, 0.22). Both edges of the gap belong to the majority spin. The least direct gap within one spin lies at the zone-boundary point k = (0, 1, 0). Here k is in the reciprocal axes of the conventional cell."]}, "run_times": {"relaxation_and_ground_state": ["The learned potential PET-MAD, first guess at the structure, which DFT may not use (18 atoms): 11 s on 4 vCPUs (Intel Xeon).", "r²SCAN+U single point (18 atoms, 48 k-points, spin-polarised): 44 s on 4 vCPUs (Intel Xeon).", "r²SCAN+U search for the lowest filling of the orbitals, 3 runs (18 atoms, 12 k-points, spin-polarised, light settings): 20 s to 3.7 min each on 4 vCPUs (Intel Xeon), summing to 6.5 min.", "r²SCAN+U single point, 12 runs (18 atoms): from 14 s (24 k-points, spin-polarised, light settings) to 38 s (30 k-points, spin-polarised, light settings) on 4 vCPUs (Intel Xeon), summing to 5.8 min.", "r²SCAN+U single point, 8 runs (36 atoms, spin-polarised, light settings): from 7 s (20 k-points) to 34 s (25 k-points) on 16 vCPUs, summing to 3.0 min.", "r²SCAN+U relaxation, 5 runs (18 atoms, spin-polarised): from 21 s (48 k-points, 6 steps) to 75 s (147 k-points, 2 steps) on 16 vCPUs (Intel Xeon), summing to 2.9 min.", "r²SCAN+U single point with band energies, 2 runs (18 atoms, 147 k-points, spin-polarised): 34 s (bands at 29 k-points) and 52 s (bands at 102 k-points) on 16 vCPUs (Intel Xeon).", "Together these used 2.8 vCPU-hours."]}}